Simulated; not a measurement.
{"formula": "CsTlAg2Cl4", "space_group": "I222", "property": "Bader charges", "method": {"name": "r²SCAN+rVV10, with Bader's analysis of the density", "program": "our DFT code", "known_error": "In our tests on over 100 crystals, our DFT code's and VASP's mean charges of an element differed by 0.01 e in the median, and by about 0.3 e at most, in perchlorates, where our DFT code's match a calculation with all the electrons."}, "notes": ["A Bader charge is not an oxidation state: in a salt it's usually smaller, and in an alloy it also counts how the atoms share the space.", "Our own script averages the atoms' charges, and gives any maximum of the density on a bond between two like atoms of a non-metal or metalloid to those atoms.", "The values leave out spin–orbit coupling.", "The remaining notes are on the crystal's structure and ground state.", "r²SCAN+rVV10 puts Cu's and Ag's filled d levels too high, so such a compound's gap is typically 1 to 2 eV too narrow, and can close."], "structure": {"cell": {"a": 7.566, "b": 7.807, "c": 8.001}, "sites": [["Cs", "2a", 0, 0, 0], ["Tl", "2c", 0, 0, 0.5], ["Ag", "4j", 0, 0.5, 0.192], ["Cl", "8k", 0.2274, 0.2903, 0.7776]], "relaxed_in": "r²SCAN+rVV10", "starting_structure": "a calculated one from the Alexandria database"}, "values": {"mean_charges_e": {"Cs": 0.85, "Tl": 0.75, "Ag": 0.52, "Cl": -0.66}, "mean_basin_volumes_Å3": {"Cs": 33.5, "Tl": 31.2, "Ag": 24.4, "Cl": 29.9}}, "ground_state": {"method": "r²SCAN+rVV10", "program": "our DFT code", "energy_above_hull_meV_per_atom": 56, "magnetic_order": "none"}, "run_times": {"this_property": ["Our DFT code, r²SCAN+rVV10 single point with Bader charges (8 atoms, 192 k-points): 31 s on 4 vCPUs (Intel Xeon)."]}}